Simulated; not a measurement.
{"formula": "NbRuPd", "space_group": "C2/m", "property": "plasma frequency and Fermi velocity", "method": {"name": "r²SCAN", "program": "The DFT code and BoltzTraP2 26.3.1", "known_error": "In our tests on 28 metals, its plasma frequencies missed the measured ones by 13% in the median and were mostly too high, most of all in the magnets Fe and FeSn, at 1.7 and 2.6 times the measured."}, "notes": ["BoltzTraP2 interpolated the bands from 614 irreducible k-points. The sums over the Fermi surface are at 300 K, without spin–orbit coupling. The plasma frequency is Drude's, unscreened. All electrons are taken to have one mean free path λ, which isn't calculated. Correlations that make electrons heavier are left out."], "structure": {"cell": {"a": 8.529, "b": 4.132, "c": 5.346, "beta": 101.7}, "sites": [["Nb", "4i", 0.3409, 0, 0.1988], ["Ru", "4i", 0.3258, 0, 0.7007], ["Pd", "2a", 0, 0, 0], ["Pd", "2c", 0, 0, 0.5]], "relaxed_in": "r²SCAN", "starting_structure": "a calculated one from the Alexandria database"}, "values": {"plasma_frequency_eV": 4.44, "rms_fermi_velocity_1e5_m_per_s": 4.69, "resistivity_times_mean_free_path_1e-16_ohm_m2": 12.8, "lowest_plasma_frequency_eV": 3.53, "highest_plasma_frequency_eV": 5.54, "resistivity_times_mean_free_path_along_best_axis_1e-16_ohm_m2": 8.12, "resistivity_times_mean_free_path_along_worst_axis_1e-16_ohm_m2": 21.1}, "ground_state": {"method": "r²SCAN", "program": "dft", "energy_above_hull_meV_per_atom": 77, "magnetic_order": "none"}, "notes_on_the_results": {"notes": ["The plasma frequency is 5.54 eV at 3° from c, 3.99 at 3° from the normal to the bc plane and 3.53 along b, with a root mean square of 4.44. On their own k-mesh, these sums have 0.53 states per eV and atom at the Fermi level.", "The resistivity times λ is 8.12 × 10⁻¹⁶ Ω m² at 5° from c, 15.6 at 5° from the normal to the bc plane and 21.1 along b, with a harmonic mean of 12.8."]}, "run_times": {"this_property": ["r²SCAN single point with band energies (6 atoms, 480 k-points, bands at 234 k-points): 19 s on 4 vCPUs (Intel Xeon).", "r²SCAN single point with band energies, 2 runs (6 atoms, 480 k-points): 13 s (bands at 320 k-points) and 14 s (bands at 614 k-points) on 16 vCPUs (Intel Xeon).", "BoltzTraP2, band interpolation and Boltzmann transport, 2 runs (6 atoms, 6 bands): 6 s (234 irreducible k-points) and 6 s (614 irreducible k-points) on 4 vCPUs (Intel Xeon).", "Together these used 9.3 vCPU-minutes."]}}